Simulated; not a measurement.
{"stack_from_the_bottom_up": "W(110) | 7 atomic planes of Ta-terminated rock-salt TaN(111) | W(110)", "subject": "The electrical resistance and the adhesion of a thin crystalline layer between two conductors, as at the floor of a via in a chip's wiring.", "series": ["Conductors on both sides of 7 atomic planes of Ta-terminated rock-salt TaN(111) (what changes is the conductor, and with it the match of the lattices)", "W(110) | 7 atomic planes of Ta-terminated rock-salt TaN(111) | another conductor (what changes is that conductor, and with it the match of the lattices)", "Films of Ta-terminated rock-salt TaN(111) between two crystals of W(110) (what changes is the film's thickness)", "Liners between two crystals of W(110) (what changes is the liner, which is one sheet, a film of about 1 nm, or a few such films)"], "method": {"structure": "Plane-wave PAW r²SCAN in our DFT code, at 0 K, with a smooth cutoff centred on 510 eV and no spin–orbit coupling. The slab has 95 atoms and 42 Å², with vacuum beyond it and a dipole correction. Its crystals share one plane lattice, at which each bulk was relaxed along the normal. Each lead's outer planes keep that bulk's spacing, and the upper ones move as one block. The rest was relaxed with 20 k-points in the plane and 0.2 eV of Gaussian smearing, without spin.", "search": "The learned potentials PET-MAD-XS and PET-MAD proposed forms, in 585 relaxations and short anneals. Those varied each crystal's translation and twin, and the number of each lead's atoms at its face (by whole formula units), which come from or go to its bulk. 2 of 2 independent searches ended within 0.01 J/m² of PET-MAD's lowest. r²SCAN relaxed 3 forms, and the lowest that kept both leads' crystals whole is given, whose start PET-MAD had put 0.01 J/m² over its own. The faces, their terminations and orientation, and the repeat were chosen, and not searched. The interfaces were kept sharp, so mixing and reaction weren't tried. A separate search, which let N move, follows the structure.", "resistance": "Landauer transmission at zero bias between two semi-infinite perfect crystals, from plane-wave PAW DFT in our DFT code, in r²SCAN, PBEsol, LAK (the meta-GGA of Lebeda, Aschebrock and Kümmel) and PBEsol+SOC (with spin–orbit coupling), all on one structure. The junction's potential comes from a slab of 155 atoms, with about 15 Å or more of each crystal, k-points that span 38 Å or more, a Gaussian smearing of 0.1 eV and no search for lower electronic states. Each crystal's potential comes from a bulk run of its own. The plane waves fade out smoothly around 510 eV in r²SCAN, 480 eV in PBEsol, 570 eV in LAK and 480 eV in PBEsol+SOC. The conductance per area, G, is averaged over the electrons' energies at 300 K, with the atoms at rest, and is summed over 110 inequivalent k-points in r²SCAN, on a fixed mesh of 18×12. With G₁ and G₂ the perfect crystals' ballistic conductances, the specific resistance is 1/G − (1/G₁ + 1/G₂)/2, a formula that takes the arriving electrons' directions to be randomised. 1 fΩ m² is 10⁻¹⁵ Ω m².", "adhesion": "The work of adhesion parts two materials. A bare lead is left with a perfect, pure face, for which any atoms come from or go to its bulk, and a film stays on its other side. The stack has the same layers from both ends, so only its upper side was parted. Each half keeps the stack's plane lattice, and was shaken and relaxed by r²SCAN, with no search for reconstructions. The energies are single points with 40 k-points and 0.15 eV of smearing, extrapolated to none, each with a search for lower electronic states, which tries other magnetic orders in r²SCAN only. PBEsol and RPBE use r²SCAN's structures, scaled evenly to their own mean volume of the two leads."}, "checks_and_errors": {"resistance": "This method missed its lab check. On sharp joins of 27 pairs of elemental metals, the main method differed from the resistances measured in cold, mostly sputtered multilayers by a factor of 1.8 on average, with 16 too high, and several off by over threefold. A magnet counted by a quarter of the sum of its two spins' resistances. Without the 4 pairs that mix most in those samples the mean factor was 1.6. Where two pairs' measurements differ by over 75%, it ordered them rightly 83% of the time. Through a layer of h-BN it was many orders of magnitude under the one measurement, whose transferred sheet may not have been in clean contact. We found no usable measurement for a conducting liner, a residue or a compound's join. As a second code, SIESTA with TBtrans repeated 88 of our smaller junctions in PBEsol, on the same structures and by the same formula. Of those, 53 had a liner or residue, and 81 were drawn at random. It gave no result on 2 more. It hadn't finished 2 more. Our DFT code's whole resistance differed from SIESTA's by a median 1.9%, and by at most 17%.", "adhesion": "Works of adhesion missed our lab check, on 12 similar pairs, nearly all with Cu. Clean cells at 0 K differed from the measurements, most of which were made hot, by 99% of their size on average (10 too high).", "our_tests_of_these_stacks": "In 12 stacks, longer leads with refined k-points moved the resistance by under 4%, but by 9% through graphene. In eight, denser k-points moved the work by under 1%. Relaxing 4 Å more of each lead moved the work by up to 3%, and the resistance by up to 4% in six joins and by 5, 9 and 21% through three crystalline films. In 11 such stacks drawn at random, a search of twice the effort from another seed found a form over 0.01 J/m² lower once, by 0.08 J/m². The match matters more: Mo(001) | TiN(001) | Mo(001) had about three times the resistance and twice the adhesion with Mo[100] along TiN[110], atom for atom, as with their cube axes aligned, at 8:9 cells.", "limits": "The film has no vacancies or grain boundaries, and its atoms are at rest, so it lacks a real film's own resistivity, and its resistance needn't rise with its thickness. A real liner is often amorphous, off its formula or oxidised. A small repeat has no widely spaced misfit dislocations, and fixes the crystals' orientation and strain. The given work keeps TaN's Ta face ideal, both in the stack and bare, though the bare face is only a local minimum. "}, "layers_in_r²SCAN": {"lower W": {"crystal": "bcc", "surface_cells": 6, "principal_strains_in_the_plane_percent": [0.0, -0.6], "strain_along_the_normal_percent": 0.2}, "TaN": {"crystal": "rock salt", "surface_cells": 5, "principal_strains_in_the_plane_percent": [1.3, -0.1], "height_from_its_lowest_atom_to_its_highest_A": 7.72, "mean_and_largest_distance_of_an_atom_from_its_crystal's_site_A": [0.19, 0.31], "least_angle_between_its_closest_rows_of_metal_atoms_and_those_of_the_crystal_below_deg": 19}, "upper W": {"crystal": "bcc", "surface_cells": 6, "principal_strains_in_the_plane_percent": [0.0, -0.6], "strain_along_the_normal_percent": 0.2, "least_angle_between_its_closest_rows_of_metal_atoms_and_those_of_the_crystal_below_deg": 19}, "atoms_added_to_the_lower_and_the_upper_lead's_perfect_face": [0, 0]}, "resistance": {"by_method": {"r²SCAN": {"specific_resistance_fOhm_m2": 2.93, "conductance_per_fOhm_m2": 0.2412, "perfect_crystal's_ballistic_conductance_per_fOhm_m2": 0.822, "percent_of_channels_reflected": 70.7, "change_in_the_resistance_on_every_other_k_point_percent": -3.4}, "PBEsol": {"specific_resistance_fOhm_m2": 2.7, "conductance_per_fOhm_m2": 0.2631, "perfect_crystal's_ballistic_conductance_per_fOhm_m2": 0.909, "percent_of_channels_reflected": 71.0, "change_in_the_resistance_on_every_other_k_point_percent": 1.6}, "LAK": {"specific_resistance_fOhm_m2": 3.22, "conductance_per_fOhm_m2": 0.2173, "perfect_crystal's_ballistic_conductance_per_fOhm_m2": 0.722, "percent_of_channels_reflected": 69.9, "change_in_the_resistance_on_every_other_k_point_percent": -1.1}, "PBEsol+SOC": {"specific_resistance_fOhm_m2": 3.11, "conductance_per_fOhm_m2": 0.2245, "perfect_crystal's_ballistic_conductance_per_fOhm_m2": 0.746, "percent_of_channels_reflected": 69.9, "change_in_the_resistance_on_every_other_k_point_percent": 2.7}}, "range_across_methods_as_percent_of_their_mean": 17.3, "what_it_adds_to_a_via_of_10_by_10_nm_in_r²SCAN_ohm": 29.3}, "adhesion": {"TaN | upper W": {"work_of_adhesion_J_m2": {"r²SCAN": 5.53, "PBEsol": 5.66, "RPBE": 4.85}, "work_functions_of_the_parted_faces_in_r²SCAN_eV": {"lower half": 4.91, "upper half": 4.87}}}, "with_copper_for_comparison": {"Cu(111) | 7 atomic planes of Ta-terminated rock-salt TaN(111) | Cu(111)": {"specific_resistance_fOhm_m2": {"r²SCAN": 2.15, "PBEsol": 2.08, "LAK": 2.22}, "least_work_of_adhesion_J_m2": {"r²SCAN": 4.02, "PBEsol": 4.27, "RPBE": 3.26}, "notes": ["These values are for the TaN's ideal Ta face. The lowest form that we found with N moved out from beneath such a face (2 N at the lower face and 2 N at the upper face, where each plane has 9 sites) is 0.63 J/m² lower in r²SCAN (8% of the two interfaces' summed works). Its resistance in fΩ m² is 3.26 in r²SCAN, 3.02 in PBEsol and 3.39 in LAK. Parting that form where it has such N takes 3.08 and 3.06 J/m² in r²SCAN, counted to bare TaN that keeps the moved N, and not to the ideal bare face, which mostly lies higher. That form also has the other twin and another number of atoms at a conductor's face."]}}, "bonds_and_charges_in_r²SCAN": {"lower W | TaN": {"spacing_of_the_two_first_layers_A": 2.4, "their_ranges_of_heights_A": [0.03, 0.18], "pairs_of_the_two_materials": {"W-N": {"shortest_A": 3.77}, "W-Ta": {"shortest_A": 2.64, "within_3.48_A": {"per_nm2": 37.8, "mean_A": 3.0}}}, "atoms_at_the_interface": {"lower W": {"W": {"atoms": 6, "mean_bader_charge_e": -0.19}}, "TaN": {"Ta": {"atoms": 5, "mean_bader_charge_e": 1.1}}}}, "TaN | upper W": {"spacing_of_the_two_first_layers_A": 2.4, "their_ranges_of_heights_A": [0.18, 0.06], "pairs_of_the_two_materials": {"N-W": {"shortest_A": 3.65}, "Ta-W": {"shortest_A": 2.63, "within_3.48_A": {"per_nm2": 40.1, "mean_A": 3.03}}}, "atoms_at_the_interface": {"TaN": {"Ta": {"atoms": 5, "mean_bader_charge_e": 1.11}}, "upper W": {"W": {"atoms": 6, "mean_bader_charge_e": -0.18}}}}, "the leads' deeper relaxed planes": {"lower W": {"W": {"atoms": 12, "mean_bader_charge_e": 0.01}}, "upper W": {"W": {"atoms": 12, "mean_bader_charge_e": 0.01}}}, "net_bader_charge_e_per_nm2": {"lower W": -2.6, "TaN": 5.2, "upper W": -2.6}}, "notes": ["These values are for the TaN's ideal Ta face. The lowest form that we found with N moved out from beneath such a face (2 N at the lower face and 2 N at the upper face, where each plane has 5 sites) is 0.83 J/m² lower in r²SCAN (7% of the two interfaces' summed works). Its resistance in fΩ m² is 4.09 in r²SCAN, 3.66 in PBEsol and 4.54 in LAK. Parting that form where it has such N takes 4.03 J/m² in r²SCAN, counted to bare TaN that keeps the moved N, and not to the ideal bare face, which mostly lies higher."], "structure": {"about": "The relaxed slab. Its first 12 atoms and its next 12 are perfect crystal, which the lower and the upper lead continue.", "cell_A": [[5.4542, 0.0, 0.0], [-2.7271, 7.7657, 0.0], [0.0, 0.0, 44.0]], "atoms_A": [["W", -1.818, 5.177, 8.746], ["W", 0.0, 0.0, 8.746], ["W", -0.909, 2.589, 8.746], ["W", 0.909, 5.177, 8.746], ["W", 2.727, 0.0, 8.746], ["W", 1.818, 2.589, 8.746], ["W", -0.909, 6.471, 6.5], ["W", 0.909, 1.294, 6.5], ["W", 0.0, 3.883, 6.5], ["W", 1.818, 6.471, 6.5], ["W", 3.636, 1.294, 6.5], ["W", 2.727, 3.883, 6.5], ["W", 1.01, 5.144, 34.579], ["W", 1.919, 2.555, 34.579], ["W", 0.101, 7.732, 34.579], ["W", -1.717, 5.144, 34.579], ["W", -0.808, 2.555, 34.579], ["W", -2.626, 7.732, 34.579], ["W", 1.919, 6.438, 36.825], ["W", 2.828, 3.849, 36.825], ["W", 3.737, 1.261, 36.825], ["W", -0.808, 6.438, 36.825], ["W", 0.101, 3.849, 36.825], ["W", 1.01, 1.261, 36.825], ["W", 0.875, 1.294, 15.503], ["W", 2.796, 3.839, 15.496], ["W", -0.961, 6.536, 15.487], ["W", 3.651, 1.293, 15.473], ["W", 0.065, 3.932, 15.496], ["W", 1.753, 6.401, 15.495], ["W", 1.82, 2.588, 13.227], ["W", 0.912, 5.172, 13.241], ["W", 2.722, 0.001, 13.236], ["W", -0.897, 2.583, 13.235], ["W", -1.815, 5.176, 13.228], ["W", 5.443, 0.006, 13.228], ["W", 2.729, 3.882, 11.002], ["W", 1.817, 6.473, 10.994], ["W", 3.636, 1.293, 10.994], ["W", 0.001, 3.882, 10.991], ["W", -0.909, 6.47, 11.002], ["W", 0.912, 1.296, 10.997], ["Ta", -0.716, 2.783, 17.801], ["Ta", 2.146, 1.253, 17.917], ["Ta", 2.258, 7.576, 17.817], ["Ta", -0.428, 5.827, 17.98], ["Ta", 2.021, 4.403, 17.958], ["N", 4.188, 1.256, 19.248], ["N", -1.503, 7.451, 19.156], ["N", 1.467, 6.052, 19.24], ["N", 3.882, 4.371, 19.144], ["N", 1.152, 2.773, 19.047], ["Ta", 3.011, 2.753, 20.316], ["Ta", 0.533, 1.315, 20.532], ["Ta", 0.354, 7.517, 20.249], ["Ta", 3.264, 5.947, 20.565], ["Ta", 0.36, 4.409, 20.307], ["N", 2.513, 1.196, 21.757], ["N", 2.167, 7.524, 21.651], ["N", -0.2, 5.965, 21.712], ["N", 2.156, 4.353, 21.604], ["N", -0.614, 2.879, 21.588], ["Ta", 1.311, 2.699, 22.801], ["Ta", 4.253, 1.31, 23.07], ["Ta", -1.351, 7.453, 22.804], ["Ta", 1.529, 5.922, 23.041], ["Ta", -1.412, 4.502, 22.851], ["N", 0.668, 1.228, 24.214], ["N", 0.504, 7.526, 24.183], ["N", -2.037, 6.018, 24.284], ["N", 0.429, 4.255, 24.038], ["N", 3.156, 2.89, 24.081], ["Ta", -0.432, 2.761, 25.447], ["Ta", 2.413, 1.337, 25.453], ["Ta", 2.495, 7.545, 25.521], ["Ta", -0.178, 5.884, 25.388], ["Ta", 2.27, 4.5, 25.34], ["W", 3.766, 1.261, 27.846], ["W", 1.851, 6.379, 27.831], ["W", 2.895, 3.784, 27.822], ["W", 0.99, 1.259, 27.849], ["W", -0.872, 6.492, 27.853], ["W", 0.171, 3.899, 27.791], ["W", -0.795, 2.551, 30.093], ["W", -2.64, 7.736, 30.1], ["W", -1.715, 5.139, 30.086], ["W", 1.923, 2.557, 30.088], ["W", 0.095, 7.732, 30.099], ["W", 1.01, 5.142, 30.081], ["W", 0.101, 3.85, 32.33], ["W", 1.01, 1.262, 32.33], ["W", -0.81, 6.438, 32.324], ["W", 2.829, 3.849, 32.322], ["W", 3.735, 1.261, 32.33], ["W", 1.917, 6.437, 32.331]]}, "forms_with_N_moved_into_an_interface": {"method": "A separate search moved N from the plane just beneath either Ta face into the interface, and left vacancies. An N counts as moved if it ends beyond the outer Ta plane's mean height. In 225 relaxations, the learned potentials PET-MAD-XS and PET-MAD varied how many moved, their places and the crystals' translation. r²SCAN relaxed their lowest form for 5 counts of moved N. The share between the two faces is the potentials' choice, and an energy covers both. N wasn't taken from deeper planes or dissolved in a neighbour, so a lower form may well exist, and no barrier was calculated. The single points, transmissions and partings are made as for the given form, and the last two only where this one is lower.", "r²SCAN_energy_over_the_lowest_ideal_form_on_the_relaxations'_k_points_J_m2": {"1 N at the lower face and 0 at the upper": -0.33, "1 N at the lower face and 1 at the upper": -0.64, "1 N at the lower face and 2 at the upper": -0.69, "2 N at the lower face and 2 at the upper": -0.82, "3 N at the lower face and 2 at the upper": -0.48}, "the_lowest": {"form": "At lower W | TaN, 2 N, for a plane's 5, lie 1.0 to 1.2 Å beyond the mean height of the TaN's outer Ta plane, and 2.1 Å from the nearest atom (W) of the other material. At TaN | upper W, 2 N, for a plane's 5, lie 1.0 to 1.2 Å beyond the mean height of the TaN's outer Ta plane, and 2.1 Å from the nearest atom (W) of the other material.", "single_point_energy_over_the_given_form_J_m2": {"r²SCAN": -0.83, "PBEsol": -0.72, "RPBE": -0.77}, "specific_resistance_fOhm_m2": {"r²SCAN": 4.09, "PBEsol": 3.66, "LAK": 4.54}, "work_of_adhesion_with_the_moved_N_left_on_the_TaN_J_m2": {"lower W | TaN": {"r²SCAN": 4.03, "PBEsol": 4.33, "RPBE": 3.36}, "TaN | upper W": {"r²SCAN": 4.03, "PBEsol": 4.33, "RPBE": 3.36}}, "notes": ["Its work is counted to a bare face that keeps that N, whereas the given form's is counted to the ideal one. So it can be the smaller though this stack is lower, and a cut that takes the N from the TaN wasn't tried.", "The TaN's distortion and the other material's face can change too, so the changes in energy and resistance needn't be the moved N's alone."], "structure": {"about": "The relaxed slab. Its first 12 atoms and its next 12 are perfect crystal, which the lower and the upper lead continue.", "cell_A": [[5.4542, 0.0, 0.0], [-2.7271, 7.7657, 0.0], [0.0, 0.0, 44.0]], "atoms_A": [["W", -1.818, 5.177, 8.746], ["W", 0.0, 0.0, 8.746], ["W", -0.909, 2.589, 8.746], ["W", 0.909, 5.177, 8.746], ["W", 2.727, 0.0, 8.746], ["W", 1.818, 2.589, 8.746], ["W", -0.909, 6.471, 6.5], ["W", 0.909, 1.294, 6.5], ["W", 0.0, 3.883, 6.5], ["W", 1.818, 6.471, 6.5], ["W", 3.636, 1.294, 6.5], ["W", 2.727, 3.883, 6.5], ["W", 3.266, 3.865, 34.752], ["W", 4.175, 1.276, 34.752], ["W", 2.357, 6.453, 34.752], ["W", 0.539, 3.865, 34.752], ["W", 1.448, 1.276, 34.752], ["W", -0.37, 6.453, 34.752], ["W", -1.279, 5.159, 36.999], ["W", -0.37, 2.57, 36.999], ["W", -2.188, 7.747, 36.999], ["W", 1.448, 5.159, 36.999], ["W", 2.357, 2.57, 36.999], ["W", 0.539, 7.747, 36.999], ["W", 0.812, 1.273, 15.463], ["W", 2.825, 3.89, 15.517], ["W", -0.819, 6.524, 15.386], ["W", 3.529, 1.283, 15.48], ["W", 0.004, 3.944, 15.525], ["W", 1.846, 6.419, 15.567], ["W", 1.805, 2.598, 13.242], ["W", 0.921, 5.171, 13.229], ["W", 2.726, 0.009, 13.227], ["W", -0.907, 2.587, 13.266], ["W", -1.811, 5.174, 13.253], ["W", 2.709, 7.756, 13.213], ["W", 2.731, 3.878, 11.0], ["W", 1.82, 6.47, 10.991], ["W", 3.635, 1.297, 10.993], ["W", -0.001, 3.883, 10.999], ["W", -0.91, 6.47, 10.992], ["W", 0.907, 1.299, 11.002], ["Ta", 1.677, 1.156, 18.088], ["Ta", 1.65, 7.415, 18.076], ["Ta", -1.18, 5.786, 17.997], ["Ta", 1.563, 4.254, 18.068], ["Ta", 4.317, 2.709, 17.967], ["N", -2.053, 7.4, 16.877], ["N", 0.681, 5.832, 19.261], ["N", 3.418, 4.246, 19.29], ["N", 0.703, 2.682, 17.046], ["N", 3.416, 1.192, 19.333], ["Ta", -0.144, 1.148, 20.398], ["Ta", -0.368, 7.354, 20.42], ["Ta", 2.615, 5.984, 20.422], ["Ta", -0.146, 4.124, 20.439], ["Ta", 2.344, 2.725, 20.455], ["N", 1.597, 7.334, 21.739], ["N", -1.093, 5.815, 21.75], ["N", 1.671, 4.296, 21.761], ["N", 4.298, 2.684, 21.693], ["N", 1.698, 1.18, 21.808], ["Ta", 3.651, 1.139, 23.046], ["Ta", -2.04, 7.506, 23.062], ["Ta", 0.653, 5.645, 23.079], ["Ta", 3.637, 4.276, 23.08], ["Ta", 0.686, 2.716, 23.103], ["N", -0.149, 7.384, 24.21], ["N", 2.587, 5.798, 24.24], ["N", -0.133, 4.23, 26.623], ["N", 2.579, 2.672, 24.167], ["N", -0.161, 1.183, 26.454], ["Ta", 1.679, 1.155, 25.533], ["Ta", 1.705, 7.376, 25.432], ["Ta", -1.006, 5.844, 25.503], ["Ta", 1.618, 4.215, 25.424], ["Ta", 4.319, 2.708, 25.413], ["W", -2.19, 7.686, 27.975], ["W", -1.367, 5.106, 28.114], ["W", -0.271, 2.591, 28.037], ["W", 0.443, 7.739, 27.983], ["W", 1.422, 5.21, 27.933], ["W", 2.467, 2.581, 28.02], ["W", 1.449, 1.276, 30.234], ["W", -0.374, 6.455, 30.247], ["W", 0.56, 3.872, 30.287], ["W", 4.191, 1.265, 30.258], ["W", 2.348, 6.458, 30.272], ["W", 3.27, 3.854, 30.273], ["W", 2.36, 2.566, 32.506], ["W", 0.537, 7.752, 32.499], ["W", 1.448, 5.159, 32.508], ["W", -0.367, 2.564, 32.497], ["W", -2.185, 7.746, 32.5], ["W", -1.277, 5.159, 32.507]]}}}, "run_times": ["r²SCAN relaxation of a bulk crystal, in our DFT code, 2 runs (1 to 2 atoms): 4 to 6 s each on 8 vCPUs (AMD EPYC).", "r²SCAN relaxation of the bulk crystals on their common plane lattice, in our DFT code (2 atoms): 65 s on 16 vCPUs (AMD EPYC).", "search for the stack's forms with the learned potentials PET-MAD-XS and PET-MAD, 2 runs (95 atoms): 632 to 969 s each on 16 vCPUs (AMD EPYC, Intel Xeon).", "r²SCAN relaxation of the stack, in our DFT code, 3 runs (95 atoms): 38 to 44 s each on one H200.", "r²SCAN single point, in our DFT code, 2 runs (65 to 95 atoms): 63 to 103 s each on one H200.", "r²SCAN relaxation of one of the parted halves, in our DFT code (65 atoms): 17 s on one H200.", "PBEsol relaxation of a bulk crystal, in our DFT code (1 atoms): 8 s on 16 vCPUs (AMD EPYC).", "PBEsol single point, in our DFT code, 2 runs (65 to 95 atoms): 28 to 49 s each on one H200.", "RPBE relaxation of a bulk crystal, in our DFT code (1 atoms): 7 s on 16 vCPUs (AMD EPYC).", "RPBE single point, in our DFT code, 2 runs (65 to 95 atoms): 46 to 50 s each on one H200.", "r²SCAN relaxation of one of the parted halves, in our DFT code, 3 runs (30 atoms): 41 to 83 s each on 16 vCPUs (AMD EPYC, Intel Xeon).", "r²SCAN single point, in our DFT code, 3 runs (30 atoms): 433 to 673 s each on 16 vCPUs (AMD EPYC).", "PBEsol single point, in our DFT code, 3 runs (30 atoms): 211 to 311 s each on 16 vCPUs (AMD EPYC, Intel Xeon).", "RPBE single point, in our DFT code, 3 runs (30 atoms): 280 to 362 s each on 16 vCPUs (AMD EPYC, Intel Xeon).", "r²SCAN transmission in our DFT code (155 atoms): 73 s on one H200.", "PBEsol transmission in our DFT code, 2 runs (155 atoms): 65 to 73 s each on one H100.", "LAK transmission in our DFT code (155 atoms): 90 s on one H200.", "PBEsol+SOC transmission in our DFT code (155 atoms): 303 s on one H200.", "search for forms with N moved into an interface with the learned potentials PET-MAD-XS and PET-MAD (95 atoms): 197 s on 16 vCPUs (Intel Xeon).", "r²SCAN relaxation of the stack, in our DFT code, 5 runs (95 atoms): 40 to 60 s each on one H100.", "r²SCAN single point, in our DFT code, in which at least one calculation stopped for want of memory, 3 runs: 445 to 846 s each on 16 vCPUs (AMD EPYC, Intel Xeon).", "r²SCAN single point, in our DFT code, 3 runs (65 to 95 atoms): 72 to 87 s each on one H100.", "PBEsol single point, in our DFT code, in which at least one calculation stopped for want of memory, 3 runs: 148 to 396 s each on 16 vCPUs (AMD EPYC, Intel Xeon).", "PBEsol single point, in our DFT code, 3 runs (65 to 95 atoms): 33 to 58 s each on one H100.", "RPBE single point, in our DFT code, in which at least one calculation stopped for want of memory, 3 runs: 154 to 421 s each on 16 vCPUs (AMD EPYC, Intel Xeon).", "RPBE single point, in our DFT code, 3 runs (65 to 95 atoms): 34 to 61 s each on one H100.", "r²SCAN relaxation of one of the parted halves, in our DFT code, 2 runs (65 atoms): 23 s each on one H100.", "r²SCAN transmission in our DFT code (155 atoms): 108 s on one H100.", "LAK transmission in our DFT code (155 atoms): 91 s on one H100."]}